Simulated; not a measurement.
{"formula": "Ba5SnTe6", "space_group": "C2/m", "property": "Bader charges", "method": {"name": "r²SCAN+rVV10, with Bader's analysis of the density", "program": "our DFT code", "known_error": "In our tests on over 100 crystals, our DFT code's and VASP's mean charges of an element differed by 0.01 e in the median, and by about 0.3 e at most, in perchlorates, where our DFT code's match a calculation with all the electrons."}, "notes": ["A Bader charge is not an oxidation state: in a salt it's usually smaller, and in an alloy it also counts how the atoms share the space.", "Our own script averages the atoms' charges, and gives any maximum of the density on a bond between two like atoms of a non-metal or metalloid to those atoms.", "The values leave out spin–orbit coupling.", "The remaining notes are on the crystal's structure and ground state.", "The gap in r²SCAN+rVV10 is typically 20 to 30% too narrow, by our tests.", "With spin–orbit coupling a gap in r²SCAN+rVV10 is usually too narrow, so it needn't be nearer the real one than the gap without."], "values": {"mean_charges_e": {"Ba": 1.4, "Sn": 0.79, "Te": -1.3}, "mean_basin_volumes_Å3": {"Ba": 29.5, "Sn": 28.7, "Te": 53.3}}, "structure": {"cell": {"a": 8.472, "b": 14.67, "c": 8.472, "beta": 109.51}, "sites": [["Ba", "2a", 0, 0, 0], ["Ba", "4g", 0, 0.3315, 0], ["Ba", "4h", 0, 0.1661, 0.5], ["Sn", "2d", 0, 0.5, 0.5], ["Te", "4i", 0.2618, 0, 0.7429], ["Te", "8j", 0.2403, 0.34, 0.7414]], "relaxed_in": "r²SCAN+rVV10", "starting_structure": "a calculated one from the Alexandria database"}, "ground_state": {"method": "r²SCAN+rVV10", "program": "our DFT code", "energy_above_hull_meV_per_atom": 37, "magnetic_order": "none"}, "run_times": {"this_property": ["Our DFT code, r²SCAN+rVV10 single point with Bader charges (12 atoms, 84 k-points): 12 s on 16 vCPUs (AMD EPYC)."]}}